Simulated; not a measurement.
{"formula": "Fe3NiAl4", "space_group": "P4/mmm", "property": "magnetic ground state among collinear orders", "method": {"name": "r²SCAN", "program": "dft", "known_error": "On metals of V to Ni other than oxides and halides in our tests, it told rightly whether a magnet has a net moment or is an antiferromagnet in 82 of 96, made strong magnets' net moments 14% too large on average, and gave moments to 13 of 22 that have no magnetic order. Its competing phases and elements may have used any of our builds. Put on one zero, their energies agreed within 0.13 meV per atom in nine of ten, but about one magnetic run in fifty ended in another state."}, "notes": ["The moments are spins alone, and a site's is that within a sphere whose radius is about 0.4 of its atom's shortest bond.", "A label such as Fe1 counts that element's sites, in the structure's order.", "The polarisation is averaged over about 0.1 eV.", "Moments that are too large can reverse the polarisation's sign, as they do in iron.", "r²SCAN puts the magnetic metals Cr, Fe and Co too low in energy beside many of their compounds, so one that has been made can seem unstable, most of all where that element is among its competing phases.", "In our tests r²SCAN made most magnetic metals' net moments too large, a few by over half. A weak moment can be several times too large, and even a large one may not be real."], "caution": "Some of these results are doubtful; see the notes after them.", "values": {"magnetic_order": "ferrimagnetic", "kind_of_order_is_decided_in_this_method": true, "net_moment_μB_per_formula_unit": 2.29, "magnetisation_T": 0.26, "site_moments_μB": {"Fe1": -2.5, "Fe2": 2.5, "Al2": -0.04}, "spin_polarisation_at_fermi_level_percent": 6, "list_of_orders": [{"order": "spins opposed in all of the Fe1–Fe1 pairs at 2.78 Å, none of the Fe1–Fe2 pairs at 3.33 Å and none of the Fe2–Fe2 pairs at 6.29 Å", "energy_meV_per_magnetic_atom": -46}, {"order": "spins opposed in all of the Fe1–Fe1 pairs at 2.78 Å, none of the Fe1–Fe2 pairs at 3.33 Å and all of the Fe2–Fe2 pairs at 6.29 Å", "energy_meV_per_magnetic_atom": -39}, {"order": "the ground state's order (spins opposed in none of the Fe1–Fe1 pairs at 2.78 Å, all of the Fe1–Fe2 pairs at 3.33 Å and none of the Fe2–Fe2 pairs at 6.29 Å)", "energy_meV_per_magnetic_atom": -12.9}, {"order": "parallel spins", "energy_meV_per_magnetic_atom": 0}]}, "structure": {"cell": {"a": 2.669, "c": 14.122}, "sites": [["Fe", "1a", 0, 0, 0], ["Fe", "2g", 0, 0, 0.2581], ["Ni", "1b", 0, 0, 0.5], ["Al", "2h", 0.5, 0.5, 0.1291], ["Al", "2h", 0.5, 0.5, 0.387]], "relaxed_in": "r²SCAN", "starting_structure": "a calculated one from the Alexandria database"}, "ground_state": {"method": "r²SCAN", "program": "dft", "energy_above_hull_meV_per_atom": 28}, "notes_on_the_results": {"notes": ["By their coarse meshes of k-points, the list's energies can be several meV off.", "The crystal's relaxation moved far from the starting structure.", "Spins are parallel out to 2.67 Å, and opposed in all of the Fe1–Fe2 pairs at 3.65 Å and in none of the Fe1–Fe1 pairs at 3.77 Å.", "This is the lowest state found from 33 collinear starts. The list's distances and energies, per Fe, are from rougher runs with fewer k-points, on one structure from earlier in the search, far from the final one. With the two compared states relaxed and with the full k-points, this state lies 65 meV per Fe below parallel spins. The order that is lowest in the list was relaxed too, and ended clearly higher. The list leaves out further states, from −0.3 up.", "This order ends lower than in the list, after a relaxation that strains the crystal by up to 8.6%."]}}